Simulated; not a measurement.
{"formula": "HfTaMo2", "space_group": "P4/mmm", "property": "relaxed structure and formation energy", "method": {"name": "r²SCAN", "program": "dft", "known_error": "On alloys and other crystals with few anions or none in our tests, it missed measured formation enthalpies by 0.05 eV per atom and volumes by 1.5% on average. Its competing phases and elements may have used any of our builds. Put on one zero, their energies agreed within 0.13 meV per atom in nine of ten, but about one magnetic run in fifty ended in another state."}, "notes": ["A learned potential took the relaxation's first steps, and DFT finished it. No distortion of lower symmetry was looked for, except any that an order of spins or orbitals brings, so the crystal may be unstable against one.", "The values with spin–orbit coupling rest on a further run, with no atom moved. All the others leave it out.", "The hull is built from a list of measured and predicted phases of these elements, in the same method. Most of those were relaxed by a learned potential and then loosely by DFT, which in a few left the potential's cell as it was.", "In our tests the cohesive energies of 22 transition metals missed by 0.4 eV per atom on average, and a compound carries its elements' errors in proportion.", "The states at the Fermi level are averaged over about 0.1 eV.", "The formation energy is relative to hcp Hf, bcc Ta and bcc Mo.", "Our list of phases has no other structure of this formula, so none was compared."], "structure": {"cell": {"a": 3.249, "c": 6.585}, "sites": [["Hf", "1a", 0, 0, 0], ["Ta", "1b", 0, 0, 0.5], ["Mo", "2h", 0.5, 0.5, 0.2622]], "relaxed_in": "r²SCAN", "before_relaxation": {"source": "a calculated one from the Alexandria database", "space_group": "P4/mmm", "cell": {"a": 3.262, "c": 6.599}, "sites": [["Hf", "1a", 0, 0, 0], ["Ta", "1b", 0, 0, 0.5], ["Mo", "2h", 0.5, 0.5, 0.2605]]}}, "values": {"formation_energy_eV_per_atom": -0.066, "energy_above_hull_meV_per_atom": 95, "cohesive_energy_eV_per_atom": 6.46, "band_gap_eV": 0.0, "states_at_fermi_level_per_eV_per_atom": 1.23, "unenhanced_sommerfeld_coefficient_mJ_per_K2_per_mol_of_atoms": 2.9, "density_g_per_cm3": 13.17, "volume_Å3_per_atom": 17.38, "magnetic_order": "none", "formation_energy_with_spin_orbit_eV_per_atom": -0.073, "band_gap_with_spin_orbit_eV": 0.0, "states_at_fermi_level_with_spin_orbit_per_eV_per_atom": 1.23, "dimensions_of_bonding": 3, "is_polar": false, "nearest_neighbours_Å": {"Ta–Mo": 2.78, "Hf–Mo": 2.87}, "neighbours": {"Hf": "8 Mo at 2.87 Å, 4 Hf at 3.25 Å and 2 Ta at 3.29 Å", "Ta": "8 Mo at 2.78 Å, 4 Ta at 3.25 Å and 2 Hf at 3.29 Å", "Mo": "4 Ta at 2.78 Å, 4 Hf at 2.87 Å and 5 Mo (1 at 3.13 and 4 at 3.25 Å)"}, "lowest_mixture_of_other_formulas": [{"formula": "TaMo", "space_group": "Pm-3m", "share_of_atoms": 0.5, "formation_energy_eV_per_atom": -0.199, "structure_is_from": "OQMD"}, {"formula": "HfMo2", "space_group": "Fd-3m", "share_of_atoms": 0.375, "formation_energy_eV_per_atom": -0.166, "structure_is_from": "the Materials Project"}, {"formula": "Hf", "share_of_atoms": 0.125}], "energy_above_that_mixture_meV_per_atom": 95}, "notes_on_the_results": {"notes": ["No lower state came from starting with parallel or opposed spins."]}, "run_times": {"relaxation_and_ground_state": ["The learned potential PET-MAD, first guess at the structure, which DFT may not use (4 atoms): 11 s on 4 vCPUs (Intel Xeon).", "r²SCAN single point, 17 runs: from 6 s (4 atoms, 486 k-points, spin-polarised, light settings) to 28 s (8 atoms, 256 k-points, spin-polarised, light settings) on 4 vCPUs, summing to 4.1 min.", "r²SCAN relaxation (4 atoms, 512 k-points, 5 steps): 15 s on 4 vCPUs (Intel Xeon).", "r²SCAN relaxation (4 atoms, 2,800 k-points, 4 steps): 6 s on 16 vCPUs (AMD EPYC).", "r²SCAN single point with band energies (4 atoms, 576 k-points, bands at 269 k-points): 16 s on 4 vCPUs (Intel Xeon).", "r²SCAN single point with density of states (4 atoms, 2,000 k-points): 22 s on 4 vCPUs (Intel Xeon).", "r²SCAN+SOC single point with density of states (4 atoms, 2,000 k-points): 14 s on 16 vCPUs (AMD EPYC).", "Together these used 26 vCPU-minutes."]}}